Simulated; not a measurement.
{"formula": "Ni7Pt5", "space_group": "P1", "property": "relaxed structure and formation energy", "method": {"name": "r²SCAN", "program": "dft", "known_error": "On magnetic metals in our tests, it missed measured formation enthalpies by 0.08 eV per atom and volumes by 2% on average. Its competing phases and elements may have used any of our builds. Put on one zero, their energies agreed within 0.13 meV per atom in nine of ten, but about one magnetic run in fifty ended in another state."}, "notes": ["A learned potential took the relaxation's first steps, and DFT finished it. No distortion of lower symmetry was looked for, except any that an order of spins or orbitals brings, so the crystal may be unstable against one.", "The values with spin–orbit coupling rest on a further run, with no atom moved and the spins started along c. All the others leave it out.", "The hull is built from a list of measured and predicted phases of these elements, in the same method. Most of those were relaxed by a learned potential and then loosely by DFT, which in a few left the potential's cell as it was.", "In our tests the cohesive energies of 22 transition metals missed by 0.4 eV per atom on average, and a compound carries its elements' errors in proportion.", "The states at the Fermi level are averaged over about 0.1 eV.", "A label such as Ni1 counts that element's sites, in the structure's order.", "The formation energy is relative to ferromagnetic fcc Ni and fcc Pt.", "r²SCAN can give a metal moments that are too large, or that the real one lacks, and can choose the wrong order."], "values": {"formation_energy_eV_per_atom": -0.079, "energy_above_hull_meV_per_atom": 39, "cohesive_energy_eV_per_atom": 5.16, "band_gap_eV": 0.0, "states_at_fermi_level_per_eV_per_atom": 0.79, "unenhanced_sommerfeld_coefficient_mJ_per_K2_per_mol_of_atoms": 1.87, "density_g_per_cm3": 14.91, "volume_Å3_per_atom": 12.86, "magnetic_order": "ferromagnetic", "kind_of_order_is_decided_in_this_method": true, "net_moment_μB_per_formula_unit": 7.71, "formation_energy_with_spin_orbit_eV_per_atom": -0.073, "band_gap_with_spin_orbit_eV": 0.0, "states_at_fermi_level_with_spin_orbit_per_eV_per_atom": 0.85, "dimensions_of_bonding": 3, "is_polar": true, "nearest_neighbours_Å": {"Ni–Pt": 2.5, "Ni–Ni": 2.55}, "neighbours": {"Ni1 and Ni2": "6 Ni at 2.55 to 2.67 Å and 6 Pt at 2.55 to 2.73 Å [cuboctahedron]", "Ni3 and Ni7": "7 Ni at 2.55 to 2.72 Å and 5 Pt at 2.56 to 2.77 Å [cuboctahedron]", "Ni4 and Ni6": "5 Pt at 2.50 to 2.63 Å and 7 Ni at 2.56 to 2.72 Å [cuboctahedron]", "Ni5": "6 Pt at 2.55 to 2.71 Å and 6 Ni at 2.60 to 2.69 Å [cuboctahedron]", "Pt1 and Pt4": "7 Ni at 2.55 to 2.73 Å and 5 Pt at 2.61 to 2.80 Å [cuboctahedron]", "Pt2, Pt3 and Pt5": "8 Ni at 2.50 to 2.77 Å and 4 Pt at 2.62 to 2.80 Å [cuboctahedron]"}, "lowest_mixture_of_other_formulas": [{"formula": "NiPt", "space_group": "P4/mmm", "share_of_atoms": 0.667, "formation_energy_eV_per_atom": -0.132, "structure_is_from": "the Materials Project"}, {"formula": "Ni3Pt", "space_group": "Pm-3m", "share_of_atoms": 0.333, "formation_energy_eV_per_atom": -0.09, "structure_is_from": "the Materials Project"}], "energy_above_that_mixture_meV_per_atom": 39}, "structure": {"cell": {"a": 5.287, "b": 5.856, "c": 5.878, "alpha": 72.14, "beta": 63.66, "gamma": 76.92}, "sites": [["Ni", "1a", 0, 0, 0], ["Ni", "1a", 0.0816, 0.3157, 0.1751], ["Ni", "1a", 0.243, 0.9946, 0.5149], ["Ni", "1a", 0.3234, 0.3248, 0.6728], ["Ni", "1a", 0.4146, 0.661, 0.8407], ["Ni", "1a", 0.754, 0.9915, 0.5081], ["Ni", "1a", 0.8397, 0.319, 0.6703], ["Pt", "1a", 0.1601, 0.6531, 0.3368], ["Pt", "1a", 0.4914, 0.0053, 0.9863], ["Pt", "1a", 0.5862, 0.3086, 0.1813], ["Pt", "1a", 0.6562, 0.6553, 0.3575], ["Pt", "1a", 0.9278, 0.6622, 0.8376]], "relaxed_in": "r²SCAN", "before_relaxation": {"source": "a calculated one from the Alexandria database", "space_group": "P1", "cell": {"a": 5.328, "b": 5.892, "c": 5.916, "alpha": 72.22, "beta": 63.67, "gamma": 76.86}, "sites": [["Ni", "1a", 0, 0, 0], ["Ni", "1a", 0.0795, 0.318, 0.1798], ["Ni", "1a", 0.2412, 0.9987, 0.5152], ["Ni", "1a", 0.3243, 0.3225, 0.6763], ["Ni", "1a", 0.4151, 0.6569, 0.8422], ["Ni", "1a", 0.7525, 0.9969, 0.5083], ["Ni", "1a", 0.8358, 0.32, 0.6733], ["Pt", "1a", 0.1579, 0.6588, 0.3377], ["Pt", "1a", 0.4914, 0.0034, 0.9912], ["Pt", "1a", 0.5844, 0.3135, 0.1811], ["Pt", "1a", 0.6532, 0.6613, 0.3601], ["Pt", "1a", 0.9273, 0.6593, 0.8401]]}}, "notes_on_the_results": {"notes": ["Another structure of this formula, one from Alexandria in space group P2, lies 15 meV per atom below the crystal. That structure has a formation energy of −0.095 eV per atom and 12.9 Å³ per atom, and is listed with 12 atoms in its primitive cell. On its own mesh of k-points, that structure's gap is zero in r²SCAN."]}, "run_times": {"relaxation_and_ground_state": ["The learned potential PET-OMat, first guess at the structure, which DFT may not use (12 atoms): 10 s on 4 vCPUs (AMD EPYC).", "r²SCAN single point (12 atoms, 72 k-points, spin-polarised): 51 s on 4 vCPUs (AMD EPYC).", "r²SCAN single point, 16 runs (12 atoms): from 15 s (240 k-points, light settings) to 98 s (630 k-points, spin-polarised) on 16 vCPUs, summing to 12 min.", "r²SCAN relaxation, 4 runs (12 atoms): from 35 s (294 k-points, 6 steps) to 2.9 min (630 k-points, spin-polarised, 4 steps) on 16 vCPUs (AMD EPYC), summing to 6.0 min.", "r²SCAN single point with band energies, 2 runs (12 atoms, 630 k-points, bands at 382 k-points, spin-polarised): 2.6 to 3.3 min each on 16 vCPUs.", "r²SCAN single point with density of states (12 atoms, 150 k-points, 1,200-point k-mesh for the density of states, spin-polarised): 90 s on 16 vCPUs (AMD EPYC).", "r²SCAN+SOC single point with density of states (12 atoms, 150 k-points, 1,200-point k-mesh for the density of states): 7.2 min on 16 vCPUs (AMD EPYC).", "Together these used 8.7 vCPU-hours."]}}